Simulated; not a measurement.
{"formula": "VPd5Pt4", "space_group": "C2/m", "property": "altermagnetism and spin splitting", "method": {"name": "r²SCAN", "program": "dft", "known_error": "Its classing of a given order agreed with a second analysis for all 137 antiferromagnets in our tests, so it is as sure as the calculated order and structure."}, "notes": ["The values leave out spin–orbit coupling.", "The remaining notes are on the crystal's structure and ground state.", "r²SCAN can give a metal moments that are too large, or that the real one lacks, and can choose the wrong order."], "values": {"is_altermagnet": false, "largest_spin_moment_within_a_sphere_μB": 1.17}, "structure": {"cell": {"a": 14.314, "b": 2.757, "c": 7.816, "beta": 105.32}, "sites": [["V", "2a", 0, 0, 0], ["Pd", "2c", 0, 0, 0.5], ["Pd", "4i", 0.1988, 0, 0.6008], ["Pd", "4i", 0.4042, 0, 0.1931], ["Pt", "4i", 0.1986, 0, 0.097], ["Pt", "4i", 0.4016, 0, 0.711]], "relaxed_in": "r²SCAN", "starting_structure": "a calculated one from the Alexandria database"}, "ground_state": {"method": "r²SCAN", "program": "dft", "energy_above_hull_meV_per_atom": 17, "magnetic_order": "antiferromagnetic"}, "notes_on_the_results": {"notes": ["In the calculated order, spins are opposed in all of the V–V pairs at 2.76 Å. The real crystal's pattern can be another.", "It isn't an altermagnet, since a translation takes one spin's atoms to the other's, which makes the two spins' bands the same at every k-point. None of the orders that were searched is one."]}}